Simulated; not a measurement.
{"formula": "LuB2", "space_group": "P6/mmm", "property": "a structure, formation energy and energy above competing phases from up to four learned potentials", "method": {"name": "a look by learned potentials, starting from the crystal as relaxed in r²SCAN", "program": "UPET 0.3.1; MACE 0.3.16; ASE 3.30", "run_in": "the learned potential PET-MAD", "as_run": ["Learned potentials relaxed the crystal again, with its symmetry kept, so the structure and all values here come from their relaxations and not from DFT's. They give no moments and no gap. This is PET-MAD's structure."], "in_general": "Up to four learned potentials, and not DFT, relax the crystal, its elements and its likeliest competing phases: PET-MAD 1.6 and PET-OMATPES, which learned r²SCAN, and PET-OMat and MACE-MPA-0, which learned PBE. The first that suits it gives the values. None has dispersion or tells magnetic orders apart. For nine in ten dense, nonmagnetic crystals, volume was within 1% of r²SCAN's, and energy above competing phases within 25 meV per atom. ASE relaxes each structure, and our own scripts compare their energies. A gas is taken as a solid, with a fixed correction to r²SCAN's gas in the potentials that learned that functional."}, "notes": ["potential | learned from | space group | volume (Å³ per atom) | formation energy (eV per atom) | height above the lowest mixture (meV per atom)", "Fixed settings of the potentials' relaxations of a crystal and its competing phases, unless a run says otherwise: BFGS moves the atoms and the cell together, in steps of up to 0.15 Å, until the forces are under 0.003 eV/Å or ten energies in a row lie within 0.04 meV per atom. It stops after 300 steps, or fewer in a cell of over 20 atoms, and has then settled only if its energy moved by under 2 meV per atom in the last fifth of those steps."], "structure": {"cell": {"a": 3.23, "c": 3.691}, "sites": [["Lu", "1a", 0, 0, 0], ["B", "2d", "1/3", "2/3", 0.5]], "relaxed_in": "r²SCAN", "starting_structure": "a measured one from the Crystallography Open Database"}, "values": {"volume_in_a_learned_potential_at_its_own_relaxed_structure_in_Å³_per_atom": 11.03, "formation_energy_in_a_learned_potential_at_its_own_relaxed_structures_in_eV_per_atom": -0.794, "energy_above_competing_phases_in_a_learned_potential_at_its_own_relaxed_structures_in_meV_per_atom": -185}, "notes_on_the_results": {"notes": ["Learned potentials relaxed the crystal again, with its symmetry kept, so the structure and all values here come from their relaxations and not from DFT's. They give no moments and no gap. This is PET-MAD's structure.", "Relaxed LuB₂: space group P6/mmm, 3 atoms in the primitive cell, 11.03 Å³ per atom, 9.87 g/cm³", "{\"group\": \"P6/mmm\", \"cell\": {\"a\": 3.218, \"c\": 3.689}, \"sites\": [[\"Lu\", \"1a\", 0, 0, 0], [\"B\", \"2d\", \"1/3\", \"2/3\", 0.5]]}", "Neighbours: Lu has 12 B at 2.62 Å and 6 Lu at 3.22 Å. B has 3 B at 1.86 Å and 6 Lu at 2.62 Å.", "PET-MAD | r²SCAN | P6/mmm | 11.03 | −0.794 | −185", "PET-OMATPES | r²SCAN | P6/mmm | 11.19 | −0.774 | −156", "PET-OMat | PBE | P6/mmm | 11.27 | −0.682 | −140", "MACE-MPA-0 | PBE | P6/mmm | 11.15 | −0.710 | −150", "Each potential's energies are on its own scale. It relaxed the elements too, and the listed phases that were likeliest to compete: 2 compounds of other formulas. In PET-MAD the energy above these competing phases is −185 meV per atom, which is the height above the mixture.", "In each potential, the lowest mixture is 93% Lu₂B₅ (structure by analogy, space group P2_1/c) and 7% elemental Lu (space group P6_3/mmc), by atoms.", "Relaxing the crystal took 4 steps in PET-MAD, 2 steps in PET-OMATPES (from PET-MAD's result), 4 steps in PET-OMat and 4 steps in MACE-MPA-0."]}, "run_times": {"this_calculation": ["The learned potentials MACE-MPA-0, PET-MAD, PET-OMat and PET-OMATPES, relaxation in each, 7 runs: from 17 s (3 atoms) to 52 s (28 atoms) on 4 vCPUs (AMD EPYC), summing to 3.9 min."]}}